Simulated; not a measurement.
{"formula": "Nd3MnGaS7", "space_group": "P6_3", "property": "Raman spectrum", "method": {"name": "harmonic modes at Γ, from force constants by displacements in r²SCAN, and Born charges and Raman tensors by perturbation theory in PBEsol, with Placzek's formula for a powder's areas at 532 nm and 300 K, off resonance", "program": "Our DFT code, with our own scripts for the modes, their symmetries and their areas", "known_error": "In our tests on 11 magnets with a gap, ten of them with a U, half of 62 measured Raman lines were met within 1.2%, and nine in ten within 3.8%."}, "notes": ["Strongest means of largest area. Widths aren't calculated, and a narrow line may stand taller.", "At third order our DFT code takes a magnet only in a GGA without a U, whose gap is usually far too narrow, and the response may then be several times too large. So the lines' areas, the permittivity and any longitudinal frequency are unsettled, and nothing that rests on them counts as a value.", "Only a few kinds of bond are examined in naming a mode's motion, so it may also stretch others.", "Scattering by magnons is left out.", "Our tests of these vibrations against measurement had no crystal with a partly filled 4f shell in the core.", "The remaining notes are on the crystal's structure and ground state.", "Nd is calculated as trivalent, with its 4f electrons held in the core, so their moment and levels are left out. Its PAW file is pslibrary's, regenerated with an added f projector that was set by agreement with VASP.", "r²SCAN can choose the wrong magnetic order, or give one to a crystal that really has none."], "caution": "Some of these results are doubtful; see the notes after them.", "structure": {"cell": {"a": 10.011, "c": 6.154}, "sites": [["Nd", "6c", 0.1483, 0.3772, 0], ["Mn", "2a", 0, 0, 0.3019], ["Ga", "2b", "1/3", "2/3", 0.4212], ["S", "2b", "1/3", "2/3", 0.7854], ["S", "6c", 0.0963, 0.2375, 0.5658], ["S", "6c", 0.0953, 0.5754, 0.2711]], "relaxed_in": "r²SCAN", "starting_structure": "a calculated one from the Materials Project"}, "values": {"lines_allowed_by_symmetry": 34, "strongest_line_cm-1": null, "strongest_line_percent_of_area": null, "strongest_line_efficiency_1e-9_per_cm_per_sr": null, "total_efficiency_1e-9_per_cm_per_sr": null, "lines": [{"frequency_cm-1": 50, "symmetry": "A", "area_percent_of_strongest": null, "kinetic_energy_and_motion": "Nd 84%"}, {"frequency_cm-1": 75, "symmetry": "E2", "area_percent_of_strongest": null, "kinetic_energy_and_motion": "Nd 87%"}, {"frequency_cm-1": 77, "symmetry": "E1", "area_percent_of_strongest": null, "kinetic_energy_and_motion": "Nd 89%"}, {"frequency_cm-1": 82, "symmetry": "E2", "area_percent_of_strongest": null, "kinetic_energy_and_motion": "Nd 68%"}, {"frequency_cm-1": 87, "symmetry": "A", "area_percent_of_strongest": null, "kinetic_energy_and_motion": "Mn 63%, S 22%"}, {"frequency_cm-1": 90, "symmetry": "E1", "area_percent_of_strongest": null, "kinetic_energy_and_motion": "Nd 69%, Mn 19%"}, {"frequency_cm-1": 98, "symmetry": "E2", "area_percent_of_strongest": null, "kinetic_energy_and_motion": "Nd 72%, Ga 18%"}, {"frequency_cm-1": 112, "symmetry": "E1", "area_percent_of_strongest": null, "kinetic_energy_and_motion": "Ga 44%, S 29%, Nd 16%"}, {"frequency_cm-1": 115, "symmetry": "E2", "area_percent_of_strongest": null, "kinetic_energy_and_motion": "Mn 36%, Ga 29%, S 22%"}, {"frequency_cm-1": 128, "symmetry": "E2", "area_percent_of_strongest": null, "kinetic_energy_and_motion": "Mn 43%, Nd 32%, S 15%"}, {"frequency_cm-1": 137, "symmetry": "E1", "area_percent_of_strongest": null, "kinetic_energy_and_motion": "Nd 40%, S 36%, Mn 21%"}, {"frequency_cm-1": 145, "symmetry": "A", "area_percent_of_strongest": null, "kinetic_energy_and_motion": "Ga 35%, S 35%, Nd 24%"}, {"frequency_cm-1": 152, "symmetry": "A", "area_percent_of_strongest": null, "kinetic_energy_and_motion": "S 46%, Nd 33%, Mn 18%; stretches Mn–S"}, {"frequency_cm-1": 167, "symmetry": "A", "area_percent_of_strongest": null, "kinetic_energy_and_motion": "Nd 69%, S 26%"}, {"frequency_cm-1": 175, "symmetry": "E1", "area_percent_of_strongest": null, "kinetic_energy_and_motion": "S 89%"}, {"frequency_cm-1": 188, "symmetry": "E2", "area_percent_of_strongest": null, "kinetic_energy_and_motion": "S 88%; stretches Mn–S"}, {"frequency_cm-1": 199, "symmetry": "A", "area_percent_of_strongest": null, "kinetic_energy_and_motion": "S 84%; turns GaS₄ groups"}, {"frequency_cm-1": 201, "symmetry": "E2", "area_percent_of_strongest": null, "kinetic_energy_and_motion": "S 87%"}, {"frequency_cm-1": 201, "symmetry": "E1", "area_percent_of_strongest": null, "kinetic_energy_and_motion": "S 69%, Mn 22%; stretches Mn–S"}, {"frequency_cm-1": 217, "symmetry": "E1", "area_percent_of_strongest": null, "kinetic_energy_and_motion": "S 90%"}, {"frequency_cm-1": 217, "symmetry": "A", "area_percent_of_strongest": null, "kinetic_energy_and_motion": "S 89%"}, {"frequency_cm-1": 224, "symmetry": "E2", "area_percent_of_strongest": null, "kinetic_energy_and_motion": "S 96%"}, {"frequency_cm-1": 231, "symmetry": "E2", "area_percent_of_strongest": null, "kinetic_energy_and_motion": "S 93%"}, {"frequency_cm-1": 233, "symmetry": "E1", "area_percent_of_strongest": null, "kinetic_energy_and_motion": "S 88%"}, {"frequency_cm-1": 241, "symmetry": "A", "area_percent_of_strongest": null, "kinetic_energy_and_motion": "S 83%; bends GaS₄ groups"}, {"frequency_cm-1": 253, "symmetry": "E1", "area_percent_of_strongest": null, "kinetic_energy_and_motion": "S 90%"}, {"frequency_cm-1": 255, "symmetry": "E2", "area_percent_of_strongest": null, "kinetic_energy_and_motion": "S 92%"}, {"frequency_cm-1": 273, "symmetry": "A", "area_percent_of_strongest": null, "kinetic_energy_and_motion": "S 95%; stretches Mn–S"}, {"frequency_cm-1": 276, "symmetry": "E2", "area_percent_of_strongest": null, "kinetic_energy_and_motion": "S 98%"}, {"frequency_cm-1": 292, "symmetry": "E1", "area_percent_of_strongest": null, "kinetic_energy_and_motion": "S 90%"}, {"frequency_cm-1": 339, "symmetry": "E1", "area_percent_of_strongest": null, "kinetic_energy_and_motion": "S 77%, Ga 22%; stretches Ga–S antisymmetrically"}, {"frequency_cm-1": 344, "symmetry": "A", "area_percent_of_strongest": null, "kinetic_energy_and_motion": "S 98%; stretches Ga–S symmetrically"}, {"frequency_cm-1": 349, "symmetry": "E2", "area_percent_of_strongest": null, "kinetic_energy_and_motion": "S 73%, Ga 26%; stretches Ga–S antisymmetrically"}, {"frequency_cm-1": 381, "symmetry": "A", "area_percent_of_strongest": null, "kinetic_energy_and_motion": "S 79%, Ga 21%; stretches Ga–S antisymmetrically"}], "optical_modes_by_where_symmetry_allows_them": {"Raman": "12E2", "Raman and infrared": "11A + 11E1", "neither Raman nor infrared": "12B"}, "mean_electronic_permittivity_in_PBEsol": null}, "ground_state": {"method": "r²SCAN", "program": "our DFT code", "energy_above_hull_meV_per_atom": 0, "magnetic_order_without_4f_moments": "antiferromagnetic"}, "notes_on_the_results": {"notes": ["By the unsettled areas, the line of largest area, at 273 cm⁻¹ and of symmetry A, has an efficiency of 4392 × 10⁻⁹ per cm and steradian, and 43% of the area of all the transverse lines. Together, they have 10193 × 10⁻⁹ per cm and steradian.", "In the vibration at 273 cm⁻¹, with the largest move of an atom taken as 0.1 Å, the first-order changes of length include −0.01 to +0.02 Å for Ga–S (2.24 to 2.28 Å long), +0.08 Å for Mn–S (2.53 to 2.63 Å long) and −0.05 to +0.03 Å for Nd–S (2.84 to 3.05 Å long, and changing most at 2.94).", "For the three strongest lines by the unsettled areas, the sites with at least 15% of the kinetic energy are: S2 (91%) in the A line at 273 cm⁻¹; Ga (35%), Nd (24%) and S3 (17%) in the A line at 145 cm⁻¹; S3 (72%) in the A line at 241 cm⁻¹. An element's sites are numbered in the structure's order.", "With a least direct gap of only 1.12 eV in PBEsol, the Raman strengths are rough, and in our test a gap of 1.2 eV gave ZnO the wrong strongest line. They grow fast as a gap narrows, so any error in the gap shows in them, and a laser of 2.33 eV that is near the real gap, or above it, gives other strengths, by resonance.", "Polar modes are given at their transverse frequencies, with only the Raman area that is scattered within about 15 cm⁻¹ of those. Their longitudinal and oblique waves scatter at other frequencies, up to 391 cm⁻¹, and are left out of the lines, the total and the shares.", "A separate calculation of its harmonic spectrum, by frozen waves, found no imaginary mode at its own wavevectors.", "The remaining notes are on the crystal's structure and ground state.", "Without a U, the gap in r²SCAN of a compound with moments on an open d shell can be several times too narrow."]}, "run_times": {"this_property": ["Our DFT code, r²SCAN finite-difference Γ-point phonons with their ground state (24 atoms, 45 k-points, spin-polarised): 25 min on 16 vCPUs (AMD EPYC).", "Our DFT code, PBEsol single point, 3 runs (24 atoms, spin-polarised): from 2.1 min to 2.6 min (both of those: 36 k-points) on 4 vCPUs (Intel Xeon), summing to 6.9 min.", "Our DFT code, PBEsol single point (24 atoms, 96 k-points, spin-polarised): 58 s on 16 vCPUs (Intel Xeon).", "Our DFT code, PBEsol DFPT Raman tensors and χ⁽²⁾ with their ground state (24 atoms, 36 k-points, 4×4×4 k-mesh for the field's response in a reduced basis, spin-polarised): 92 min on 16 vCPUs (Intel Xeon).", "Our DFT code, PBEsol DFPT Raman tensors and χ⁽²⁾ with their ground state (24 atoms, 45 k-points, 288-point k-mesh for the field's response in a reduced basis, spin-polarised): 2.7 h on 32 vCPUs (Intel Xeon).", "Our DFT code, PBEsol DFPT permittivity and Born charges with their ground state (24 atoms, 45 k-points, 288-point k-mesh for the field's response in a reduced basis, spin-polarised): 6.8 min on 32 vCPUs (Intel Xeon).", "Our DFT code, PBEsol single point with band energies, 4 runs (24 atoms, 96 k-points, spin-polarised): from 1.9 min (bands at 21 k-points) to 3.1 min (bands at 51 k-points) on 16 vCPUs (Intel Xeon), summing to 9.6 min.", "Together these used 124 vCPU-hours."]}}